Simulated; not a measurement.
{"material": "amorphous Al₅₄La₄₆ oxide", "family": "amorphous high-κ oxides", "design": {"base": "Al", "second": "La", "second_percent": 46, "third": null, "third_percent": 0, "fourth": null, "fourth_percent": 0, "nitrogen": 0}, "nominal_atomic_percent": {"Al": 21.6, "La": 18.4, "O": 60.0}, "method": "One cell of this glass, which learned potentials quenched from the melt and DFT then relaxed. One cell's values scatter about the glass's. Springs kept the hot anions from pairing. So fast a quench leaves more disorder than a real glass has, and the composition may really crystallise or unmix. VASP then calculated the cells in r²SCAN+rVV10 at one k-point, without spin. A cell counts as relaxed if no force is over 0.15 eV/Å. A learned potential proposes how the ions follow a strain or a field, and directions in which it slides are pinned. That can leave one cell's modulus a fifth too high. The moduli are Voigt's averages, an upper bound. Neighbours are counted within 1.32 times the cation's usual distance to its three nearest anions, and their means are over the cations. The mean bond length averages each kind of bond's median. The formation energy is from the elements' crystals and molecules, whose runs had their own cutoff and k-meshes, with no correction. The electrons' responses are plain r²SCAN's. The spectrum is of independent electrons on a finer mesh, with the empty bands raised by HSE06's shift. Tauc's line is fitted where α is 30,000 to 200,000 per cm, and no gap is given where it ends well below the cells' lowest transitions. The index is at 633 nm, from ε∞ in a finite field, with that spectrum's dispersion.", "check_against_measurements": {"summary": "Against measurements on dense films and bulk glasses of oxides and oxynitrides, this method's mean error, and its root-mean-square error in a change, were: density 1% low and 5% (45 cases); Young's modulus 18% low and 21% (29 cases); index 1% high and 3% (34 cases); dielectric constant κ 3% low and 37% (76 cases); Tauc gap 13% low and 23% (31 cases, and 1 with no value). Over amorphous materials of all sorts, they were 1% high and 2% for 50 bond lengths, and 1% high and 13% for 53 coordination numbers. No formation energy or thermal conductivity was compared.", "properties": {"density": {"bar": "met", "least_change_taken_as_resolved": "12%"}, "Young's modulus": {"bar": "missed, with an error in a change of 21% (23% among films), against a bar of 11% and 64% for predicting no change", "least_change_taken_as_resolved": "26%"}, "refractive index": {"bar": "missed, with an error in a change of 4.1% among films, against a bar of 3.5% and 19% for predicting no change", "least_change_taken_as_resolved": "7%"}, "dielectric constant κ": {"bar": "missed, with an error in a change of 37% (45% among films), against a bar of 15% and 90% for predicting no change", "least_change_taken_as_resolved": "57%"}, "Tauc gap": {"bar": "missed, with an error in a change of 23%, against a bar of 9% and 39% for predicting no change", "least_change_taken_as_resolved": "26%"}, "mean bond length": {"bar": "missed, with an error in a change of 2.7% among films, against a bar of 2% and 22% for predicting no change", "least_change_taken_as_resolved": "4%"}, "mean coordination number": {"bar": "missed, with an error in a change of 13% (15% among films), against a bar of 10% and 69% for predicting no change", "least_change_taken_as_resolved": "17%"}}}, "known_limit": "In the comparison with measurements, five of nine films with much La or Zr had a calculated κ of 1.6 to 1.8 times the measured one, though two of LaLuO₃ had a third too little. So a rise in κ that comes from adding either may not be real.", "atoms_in_the_cell": {"Al": 21, "La": 19, "O": 60}, "density_g_per_cm3": 4.822, "youngs_modulus_gpa": 95.923, "mean_coordination": 5.425, "mean_bond_length_angstrom": 2.207, "formation_energy_ev_per_atom": -3.498, "static_dielectric_constant": 16.355, "refractive_index": 1.865, "tauc_gap_ev": 5.749, "bulk_modulus_gpa": 88.509, "shear_modulus_gpa": 36.352, "electronic_dielectric_constant": 3.398, "hse06_gap_between_levels_at_gamma_ev": 5.185, "failures": [], "structure_from_the_learned_potential": {"cubic_cell_side_angstrom": 11.279, "positions_angstrom": {"Al": [[5.632, 6.434, 6.954], [9.529, 0.691, 7.594], [9.622, 7.847, 4.549], [6.388, 1.318, 3.707], [10.186, 7.712, 10.018], [4.188, 1.057, 2.254], [11.276, 0.604, 0.89], [7.28, 1.507, 9.217], [7.424, 9.906, 3.01], [3.57, 7.844, 5.147], [10.132, 8.94, 1.852], [4.958, 9.595, 1.23], [6.945, 1.403, 6.402], [10.747, 4.929, 10.841], [2.763, 5.313, 6.425], [4.721, 0.474, 10.615], [5.275, 10.34, 4.971], [3.693, 6.942, 2.131], [10.185, 2.314, 10.224], [10.692, 3.179, 2.207], [1.741, 6.206, 9.351]], "La": [[0.714, 9.187, 6.679], [10.066, 0.726, 4.288], [4.756, 4.143, 3.714], [8.37, 4.218, 4.923], [0.061, 3.766, 7.244], [8.181, 9.144, 7.077], [8.18, 10.34, 11.0], [2.365, 3.409, 0.782], [2.078, 1.955, 5.054], [1.818, 8.746, 10.926], [6.853, 6.997, 3.353], [4.927, 5.84, 10.64], [1.655, 9.887, 3.062], [1.655, 0.789, 9.255], [4.214, 3.122, 8.162], [4.338, 9.475, 8.303], [8.12, 4.871, 8.959], [0.788, 6.219, 3.545], [7.57, 3.21, 1.096]], "O": [[4.085, 0.661, 8.986], [3.195, 2.402, 2.959], [6.434, 0.87, 10.579], [3.847, 6.741, 6.514], [6.434, 2.215, 7.875], [10.681, 10.581, 2.124], [3.72, 10.524, 2.113], [1.259, 10.829, 0.194], [8.376, 2.668, 9.89], [0.46, 7.489, 9.146], [9.181, 6.264, 3.968], [10.692, 8.498, 0.256], [3.79, 3.97, 5.908], [9.697, 0.804, 0.006], [9.203, 2.901, 3.102], [3.176, 7.23, 9.67], [6.891, 4.832, 11.019], [0.678, 4.358, 2.358], [10.847, 8.275, 3.317], [3.815, 1.375, 0.507], [0.279, 1.649, 2.325], [8.162, 0.098, 8.594], [9.565, 6.161, 10.464], [4.027, 9.428, 5.793], [4.826, 0.519, 4.074], [10.545, 3.948, 9.413], [9.204, 4.632, 6.966], [7.764, 0.282, 3.553], [6.506, 2.464, 5.028], [4.962, 7.815, 1.291], [3.774, 3.941, 10.229], [6.498, 10.377, 1.451], [3.799, 5.26, 1.648], [5.768, 2.085, 2.284], [11.206, 2.482, 5.251], [6.806, 4.73, 2.886], [2.079, 5.121, 8.03], [1.354, 5.145, 5.441], [9.999, 3.699, 0.631], [2.15, 7.73, 1.92], [10.663, 1.495, 8.602], [2.085, 2.186, 7.404], [8.948, 8.724, 9.315], [0.609, 2.056, 10.954], [1.148, 5.434, 10.846], [6.474, 5.969, 5.476], [5.924, 9.238, 3.775], [1.879, 8.122, 4.833], [8.695, 1.575, 6.314], [4.567, 9.953, 10.774], [6.121, 8.011, 7.622], [6.35, 11.004, 6.237], [8.32, 8.999, 4.479], [4.179, 6.848, 3.818], [8.397, 8.851, 1.866], [10.141, 7.905, 6.2], [1.1, 11.04, 4.92], [5.695, 5.264, 8.271], [10.146, 10.607, 6.732], [2.074, 9.839, 8.552]]}}, "structure_relaxed_by_dft": {"cubic_cell_side_angstrom": 11.278, "positions_angstrom": {"Al": [[5.634, 6.434, 6.953], [9.542, 0.7, 7.596], [9.622, 7.843, 4.563], [6.392, 1.312, 3.71], [10.166, 7.713, 10.027], [4.194, 1.044, 2.257], [11.268, 0.609, 0.898], [7.285, 1.5, 9.222], [7.414, 9.896, 3.017], [3.58, 7.847, 5.141], [10.113, 8.94, 1.863], [4.97, 9.579, 1.224], [6.95, 1.409, 6.403], [10.755, 4.933, 10.851], [2.765, 5.322, 6.417], [4.734, 0.473, 10.612], [5.271, 10.339, 4.98], [3.704, 6.932, 2.125], [10.188, 2.326, 10.233], [10.677, 3.177, 2.205], [1.733, 6.216, 9.344]], "La": [[0.71, 9.198, 6.656], [10.06, 0.729, 4.285], [4.775, 4.134, 3.723], [8.371, 4.222, 4.925], [0.061, 3.772, 7.238], [8.176, 9.155, 7.071], [8.193, 10.338, 11.01], [2.378, 3.394, 0.8], [2.065, 1.955, 5.038], [1.801, 8.752, 10.922], [6.867, 6.994, 3.337], [4.902, 5.816, 10.63], [1.644, 9.884, 3.031], [1.673, 0.803, 9.267], [4.222, 3.123, 8.141], [4.314, 9.452, 8.305], [8.127, 4.858, 8.972], [0.777, 6.22, 3.53], [7.567, 3.188, 1.085]], "O": [[4.093, 0.663, 8.982], [3.202, 2.393, 2.964], [6.446, 0.884, 10.597], [3.856, 6.745, 6.511], [6.438, 2.213, 7.88], [10.653, 10.587, 2.129], [3.729, 10.507, 2.111], [1.258, 10.823, 0.229], [8.382, 2.667, 9.883], [0.444, 7.49, 9.155], [9.222, 6.248, 3.965], [10.673, 8.514, 0.261], [3.802, 3.986, 5.904], [9.688, 0.825, 0.019], [9.186, 2.891, 3.093], [3.173, 7.251, 9.645], [6.872, 4.82, 11.013], [0.657, 4.368, 2.337], [10.843, 8.293, 3.331], [3.818, 1.361, 0.512], [0.274, 1.652, 2.334], [8.174, 0.098, 8.595], [9.56, 6.158, 10.488], [4.028, 9.426, 5.806], [4.826, 0.514, 4.07], [10.554, 3.957, 9.416], [9.208, 4.648, 6.969], [7.764, 0.267, 3.567], [6.503, 2.465, 5.028], [4.982, 7.796, 1.281], [3.738, 3.919, 10.206], [6.499, 10.381, 1.459], [3.8, 5.243, 1.651], [5.773, 2.078, 2.284], [11.188, 2.505, 5.249], [6.814, 4.73, 2.88], [2.066, 5.137, 8.016], [1.371, 5.146, 5.413], [9.999, 3.677, 0.614], [2.162, 7.725, 1.907], [10.674, 1.502, 8.613], [2.095, 2.188, 7.391], [8.916, 8.711, 9.322], [0.615, 2.051, 10.967], [1.16, 5.44, 10.846], [6.49, 5.977, 5.474], [5.909, 9.227, 3.779], [1.886, 8.122, 4.826], [8.698, 1.588, 6.321], [4.589, 9.949, 10.765], [6.123, 8.017, 7.619], [6.349, 11.01, 6.24], [8.304, 8.975, 4.485], [4.181, 6.834, 3.817], [8.381, 8.828, 1.879], [10.128, 7.91, 6.22], [1.102, 11.05, 4.884], [5.702, 5.274, 8.281], [10.153, 10.625, 6.709], [2.044, 9.857, 8.546]]}}, "run_times": ["melt and quench on the learned potential PET-MAD-S 1.6 (with VASP's single points, to correct its pressure), 6 runs (100 atoms): 3,778 to 7,904 s each on 4 vCPUs (AMD EPYC, Intel Xeon).", "r²SCAN+rVV10 relaxation in VASP, 6 runs (100 atoms): 300 to 2,485 s each on 16 vCPUs (AMD EPYC, Intel Xeon).", "r²SCAN response to a field in VASP, 4 runs (100 atoms): 2,413 to 3,812 s each on 16 vCPUs (AMD EPYC).", "r²SCAN+rVV10 force constants in VASP, 4 runs (100 atoms): 743 to 1,813 s each on 16 vCPUs (AMD EPYC, Intel Xeon).", "r²SCAN+rVV10 elastic constants in VASP, 6 runs (100 atoms): 1,169 to 2,961 s each on 16 vCPUs (AMD EPYC, Intel Xeon).", "HSE06 levels in VASP, 4 runs (100 atoms): 340 to 462 s each on 16 vCPUs (AMD EPYC, Intel Xeon).", "r²SCAN optical spectrum in VASP, 4 runs (100 atoms): 1,142 to 1,576 s each on 16 vCPUs (AMD EPYC, Intel Xeon).", "r²SCAN response to a field in VASP (again, by damped steps, as the Born charges had missed their sum rule) (100 atoms): 3,593 s on 16 vCPUs (AMD EPYC)."]}